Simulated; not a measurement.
{"formula": "Lu5Pt3", "space_group": "P6_3/mcm", "property": "orbital make-up of the electronic states", "method": {"name": "r²SCAN, with Löwdin's projections of the states", "program": "our DFT code", "known_error": "In our tests on 61 crystals, our DFT code and VASP agreed within 0.05 eV on a centre and 1 point on a share nine times in ten, but another choice of orbitals often changes a share by 10 to 60% of itself, and typically moves a centre by 0.1 eV, or by 0.3 for an early metal's d and 0.7 for a metal's p."}, "notes": ["Our DFT code projects the states on free atoms' orbitals, made orthogonal by Löwdin's method, and our own script averages over energy, so counts and shares are approximate.", "A shell's centre is the mean energy of the middle 80% of its filled states, over all its element's atoms, and its marks are the means around their 10% and 90% points. Its count includes its share of the bonds, so a formally empty shell has one too.", "Energies are from the Fermi level, and states are counted down to −12 eV, or −17 for Lu 5d. A shell may have gaps between its marks, so its centre is a mean and needn't be a level. Weight in a distant band can pull a mark far out, and the centre too.", "Densities of states are of both spins, and are converged to about 5%, except beside narrow peaks and in dips. Those at the Fermi level are averaged over about 0.1 eV, so beside a steep edge they take in its tail.", "The rest of the states lies in shells that aren't named, such as most elements' outer s, or in no orbital, as between the atoms. Most metals' empty p shells aren't projected on, so their neighbours' counts and shares take in part of that weight.", "The d shell of Lu is wide enough to take in part of the neighbours' states, so its weight in the filled states and at the Fermi level can be too high.", "r²SCAN puts Lu's filled 4f levels too high, so their centre is too shallow.", "These states are calculated without spin–orbit coupling, which would split Lu 4f and Pt 5d."], "structure": {"cell": {"a": 8.278, "c": 5.947}, "sites": [["Lu", "4d", "1/3", "2/3", 0], ["Lu", "6g", 0.2466, 0, 0.25], ["Pt", "6g", 0.6047, 0, 0.25]], "relaxed_in": "r²SCAN", "starting_structure": "a calculated one from the Materials Project"}, "values": {"filled_shells": {"Lu 5d": {"electrons_per_atom": 2.1, "centre_eV": -2.63, "lower_mark_eV": -5.1, "upper_mark_eV": -0.3}, "Lu 4f": {"electrons_per_atom": 14.0, "centre_eV": -5.12, "lower_mark_eV": -5.2, "upper_mark_eV": -4.9}, "Pt 5d": {"electrons_per_atom": 8.9, "centre_eV": -3.85, "lower_mark_eV": -4.9, "upper_mark_eV": -2.8}}, "states_at_the_fermi_level_per_eV_per_atom": 0.77, "mean_states_per_eV_per_atom_in_ranges_from_the_fermi_level": {"−1.5 to 0 eV": 0.47, "−0.3 to 0 eV": 0.68, "0 to 0.3 eV": 0.86, "0 to 1.5 eV": 0.87}, "shares_at_the_fermi_level_percent": {"Lu 5d": 71, "Pt 5d": 7, "the rest": 22}, "states_at_the_fermi_level_per_eV_per_atom_of_its_element": {"Lu 5d": 0.87, "Lu 4f": 0.003, "Pt 5d": 0.14}}, "ground_state": {"method": "r²SCAN", "program": "our DFT code", "energy_above_hull_meV_per_atom": 29, "magnetic_order": "none"}, "notes_on_the_results": {"notes": ["Within 1.5 eV of the Fermi level the density of states, per eV and atom and averaged over about 0.1 eV, is highest (1.14) at +0.95 eV. Within 1.5 eV of the Fermi level it is lowest (0.21) at −1.30 eV."]}, "run_times": {"this_property": ["Our DFT code, r²SCAN single point with density of states (16 atoms, 150 k-points, 891-point k-mesh for the density of states): 40 s on 16 vCPUs (AMD EPYC)."]}}